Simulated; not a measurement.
{"material": "LaScO₃/PbZr₀.₅Ti₀.₅O₃ on KTaO₃(001)", "family": "junctions of perovskite oxides", "design": {"substrate": "KTaO3", "face": "001", "first": "LaScO3", "second": "PbZr0.5Ti0.5O3"}, "junction": "LaScO₃/PbZr₀.₅Ti₀.₅O₃ on KTaO₃(001)", "structure": "perovskite", "substrate": "KTaO₃", "face": "(001)", "method": {"program": "dft", "version": "0.2.0 for most permittivities and relaxations of superlattices", "settings": "PAW at 520 eV. Each layer is relaxed in r²SCAN as a strained bulk crystal. Its band edges are those of a dielectric-dependent hybrid, which is PBE0 with its share of exact exchange set once to the inverse of the layer's electronic permittivity in r²SCAN. r²SCAN adds the shifts from a finer k-mesh and from spin–orbit coupling. The potentials at the atoms of an r²SCAN superlattice line up the two layers, whose middles are held while the interfaces relax, and the barriers are the mean of its two interfaces'."}, "check_against_measurements": {"summary": "The barrier for holes was compared with five measured junctions (Schafranek et al., 2011; Treske et al., 2015; Baniecki et al., 2017; Kim et al., 2019; Hoffmann et al., 2026), which are too few for a verdict. Two of the five are photoemission values that their authors think 0.3 and 0.4 eV too small, and two more junctions were left out since laboratories disagree. Its mean error was 0.58 eV in a value, more than the measured values' mean size of 0.34 eV, and 0.43 eV in a change between two junctions, which beats predicting no change (0.73 eV) only through one of the five. Two barriers calculated as 1.1 eV were measured as 0.16 and 0.30 eV, and one calculated as −0.54 eV as 0.15 eV. HSE06, which hadn't been chosen beforehand, did better on the same five, with 0.37 eV in a value and 0.16 eV in a change. The barrier for electrons did worse than predicting no change, with a mean error of 1.2 eV on six junctions, whose values were derived from valence offsets and gaps, or from tunnelling fits that their authors call underestimates (Kim et al., 2017 and 2019; Cho et al., 2021). Alloys and the gaps are unchecked.", "properties": {"barrier for holes": {"bar": "missed, with too few cases, an error in a change of 0.43 eV, against a bar of 0.35 and 0.73 for predicting no change, and an error in a value of 0.58 eV, against a bar of 0.17", "least_change_taken_as_resolved": "0.75 eV"}}, "failed": {"barrier for electrons": "an error in a change of 0.83 eV, against a bar of 0.13 and 0.27 for predicting no change"}}, "warnings": "An alloy is one small ordered cell, the interfaces are undoped, and the atoms don't vibrate. Whether a layer could be grown, or would relax its strain, separate or take another structure, is untested. Each bulk layer keeps a centre of inversion, so a ferroelectric is calculated unpolarised. The superlattice's free planes can polarise. In five junctions with a titanate, barring their moves in the plane changed the r²SCAN line-up by up to 0.05 eV. Relaxed in the DFT code's r²SCAN, eleven alloys' lattice constants lay from 0.1% below to 0.8% above the interpolated ones, so an alloy's strains can be out by that much. Two B cations in equal amounts are in rock-salt order, whose gap may be far from a random alloy's. The layers share an AO plane at one interface and a BO₂ plane at the other, and the barriers are the mean of the two. Those planes leave no charge even where the cations' valences differ, so any electron gas is left out.", "definitions": "The barrier for electrons is the second layer's conduction edge less the first's, and that for holes is the first's valence edge less the second's. Of the four methods, the last is the result, and the only one that the check against measurements speaks of. The substrate only sets the lattice in the plane. Strain is positive under tension, against a lattice that in an alloy is interpolated linearly between calculated ones.", "barriers_from_the_first_layer_into_the_second_eV": {"r²SCAN": {"electrons": -1.687, "holes": -0.4}, "HSE06": {"electrons": -1.889, "holes": -0.685}, "dielectric-dependent hybrid": {"electrons": -2.098, "holes": -0.941}, "that hybrid with spin–orbit coupling": {"electrons": -2.143, "holes": -0.924}}, "calculated_alignment": "straddling (type I)", "layers": [{"material": "LaScO₃", "is_an_ordered_model_of_an_alloy": false, "strains_along_the_cell_vectors_in_the_plane_percent": [-1.57, -1.57], "principal_strains_in_the_plane_percent": [-1.57, -1.57], "strain_along_the_growth_percent": 1.23, "mean_bonds_A": {"Sc–O": 2.09}, "mean_B_O_B_angles_degrees": {"in the plane": 148.6, "across the plane": 149.7}, "electronic_permittivity_r2scan": 4.65, "share_of_exact_exchange": 0.215, "orbitals_of_the_edges_r2scan": {"valence": {"O 2p": 0.959, "La 5p": 0.011, "La 5d": 0.019, "La 4f": 0.006}, "conduction": {"O 2p": 0.025, "Sc 3d": 0.631, "La 5d": 0.108, "La 4f": 0.235}}, "gap_eV": {"r²SCAN": 4.479, "HSE06": 5.815, "dielectric-dependent hybrid": 6.201, "that hybrid with spin–orbit coupling": 6.2}, "structure_before_relaxing_A": {"symbols": ["O", "O", "O", "O", "O", "O", "O", "O", "O", "O", "O", "O", "Sc", "Sc", "Sc", "Sc", "La", "La", "La", "La"], "cell": [[5.643, 0.0, 0.0], [0.0, 5.643, 0.0], [0.0, 0.0, 8.184333]], "positions": [[1.269675, 1.551825, -0.204626], [4.091175, 1.269675, 0.204626], [1.551825, 4.373325, -0.204626], [4.373325, 4.091175, 0.204626], [0.282126, 0.0, 2.046083], [2.539374, 2.8215, 2.046083], [1.269675, 1.551825, 4.296792], [4.091175, 1.269675, 3.887541], [1.551825, 4.373325, 4.296792], [4.373325, 4.091175, 3.887541], [-0.282126, 0.0, 6.13825], [3.103626, 2.8215, 6.13825], [0.0, 0.0, 0.0], [2.8215, 2.8215, 0.0], [0.0, 0.0, 4.092167], [2.8215, 2.8215, 4.092167], [2.8215, 0.0, 2.046083], [0.0, 2.8215, 2.046083], [2.8215, 0.0, 6.13825], [0.0, 2.8215, 6.13825]]}, "structure_after_relaxing_A": {"symbols": ["O", "O", "O", "O", "O", "O", "O", "O", "O", "O", "O", "O", "Sc", "Sc", "Sc", "Sc", "La", "La", "La", "La"], "cell": [[5.643, 0.0, 0.0], [0.0, 5.643, 0.0], [0.0, 0.0, 8.206752]], "positions": [[1.155121, 1.67032, 7.780902], [3.976621, 1.15118, 0.42585], [1.666379, 4.49182, 7.780902], [4.487879, 3.97268, 0.42585], [0.534611, 0.151679, 2.051688], [2.286889, 2.973179, 2.051688], [1.155121, 1.67032, 4.529226], [3.976621, 1.15118, 3.677526], [1.666379, 4.49182, 4.529226], [4.487879, 3.97268, 3.677526], [5.108389, -0.151679, 6.155064], [3.356111, 2.669821, 6.155064], [0.0, 0.0, 0.0], [2.8215, 2.8215, 0.0], [0.0, 0.0, 4.103376], [2.8215, 2.8215, 4.103376], [2.881325, -0.216637, 2.051688], [-0.059825, 2.604863, 2.051688], [2.761675, 0.216637, 6.155064], [0.059825, 3.038137, 6.155064]]}}, {"material": "PbZr₀.₅Ti₀.₅O₃", "is_an_ordered_model_of_an_alloy": true, "strains_along_the_cell_vectors_in_the_plane_percent": [-1.09, -1.09], "principal_strains_in_the_plane_percent": [-1.09, -1.09], "strain_along_the_growth_percent": 1.31, "mean_bonds_A": {"Zr–O": 2.094, "Ti–O": 1.969}, "mean_B_O_B_angles_degrees": {"in the plane": 161.8, "across the plane": 168.9}, "electronic_permittivity_r2scan": 6.7, "share_of_exact_exchange": 0.149, "orbitals_of_the_edges_r2scan": {"valence": {"O 2p": 0.754, "Pb 6s": 0.238}, "conduction": {"O 2p": 0.014, "Zr 4d": 0.222, "Ti 3d": 0.738, "Pb 6p": 0.025}}, "gap_eV": {"r²SCAN": 2.393, "HSE06": 3.24, "dielectric-dependent hybrid": 3.163, "that hybrid with spin–orbit coupling": 3.133}, "structure_before_relaxing_A": {"symbols": ["O", "O", "O", "O", "O", "O", "O", "O", "O", "O", "O", "O", "Zr", "Ti", "Ti", "Zr", "Pb", "Pb", "Pb", "Pb"], "cell": [[5.643, 0.0, 0.0], [0.0, 5.643, 0.0], [0.0, 0.0, 8.12107]], "positions": [[1.269675, 1.551825, -0.203029], [4.091175, 1.269675, 0.203029], [1.551825, 4.373325, -0.203029], [4.373325, 4.091175, 0.203029], [0.282147, 0.0, 2.030267], [2.539353, 2.8215, 2.030267], [1.551825, 1.269675, 4.263564], [4.373325, 1.551825, 3.857506], [1.269675, 4.091175, 4.263564], [4.091175, 4.373325, 3.857506], [-0.282147, 0.0, 6.090802], [3.103647, 2.8215, 6.090802], [0.0, 0.0, 0.0], [2.8215, 2.8215, 0.0], [0.0, 0.0, 4.060535], [2.8215, 2.8215, 4.060535], [2.8215, 0.0, 2.030267], [0.0, 2.8215, 2.030267], [2.8215, 0.0, 6.090802], [0.0, 2.8215, 6.090802]]}, "structure_after_relaxing_A": {"symbols": ["O", "O", "O", "O", "O", "O", "O", "O", "O", "O", "O", "O", "Zr", "Ti", "Ti", "Zr", "Pb", "Pb", "Pb", "Pb"], "cell": [[5.643, 0.0, 0.0], [0.0, 5.643, 0.0], [0.003001, -0.069071, 8.173682]], "positions": [[1.244181, 1.602511, 8.144482], [3.978367, 1.249005, 0.15275], [1.667634, 4.324924, 8.020933], [4.40182, 3.971417, 0.0292], [0.151701, -0.145626, 2.10159], [2.6713, 2.93259, 1.985251], [1.581821, 1.115382, 4.116041], [4.487633, 1.537959, 3.934092], [1.158368, 4.035969, 4.239591], [4.064181, 4.458547, 4.057641], [5.4943, 0.076555, 6.072092], [2.974701, 2.641338, 6.188431], [-0.0, 0.0, -0.0], [2.8215, 2.8215, -0.0], [0.001501, -0.034536, 4.086841], [2.823001, 2.786964, 4.086841], [2.789244, -0.060685, 2.058921], [0.033757, 2.84765, 2.02792], [2.856758, -0.008386, 6.114762], [-0.030756, 2.726279, 6.145762]]}}], "superlattice": {"thicknesses_A": {"LaScO₃": 22.6, "PbZr₀.₅Ti₀.₅O₃": 26.6}, "atoms_held": [1, 3, 6, 8, 11, 14, 17, 20, 23, 26, 29, 31, 34, 36, 39, 42, 45, 48, 51, 53, 56, 59, 63, 66, 70, 73, 76, 79, 82, 85, 89, 92, 95, 98, 102, 105, 108, 111, 115, 118], "structure_before_relaxing_A": {"symbols": ["O", "O", "O", "O", "O", "O", "O", "O", "O", "O", "O", "O", "O", "O", "O", "O", "O", "O", "O", "O", "O", "O", "O", "O", "O", "O", "O", "O", "O", "O", "O", "O", "O", "Sc", "Sc", "Sc", "Sc", "Sc", "Sc", "Sc", "Sc", "Sc", "Sc", "Sc", "La", "La", "La", "La", "La", "La", "La", "La", "La", "La", "La", "O", "O", "O", "O", "O", "O", "O", "O", "O", "O", "O", "O", "O", "O", "O", "O", "O", "O", "O", "O", "O", "O", "O", "O", "O", "O", "O", "O", "O", "O", "O", "O", "O", "O", "O", "O", "O", "O", "O", "Zr", "Zr", "Zr", "Ti", "Ti", "Ti", "Ti", "Ti", "Ti", "Ti", "Zr", "Zr", "Zr", "Pb", "Pb", "Pb", "Pb", "Pb", "Pb", "Pb", "Pb", "Pb", "Pb", "Pb", "Pb", "Pb"], "cell": [[5.643, 0.0, 0.0], [0.0, 5.643, 0.0], [0.009753, -0.224481, 49.133034]], "positions": [[1.164874, 1.445839, 48.707184], [1.155121, 1.67032, 7.780902], [1.155121, 1.67032, 15.987654], [3.976621, 1.15118, 8.632602], [3.976621, 1.15118, 16.839354], [1.676132, 4.267339, 48.707184], [1.666379, 4.49182, 7.780902], [1.666379, 4.49182, 15.987654], [4.487879, 3.97268, 8.632602], [4.487879, 3.97268, 16.839354], [0.534611, 0.151679, 2.051688], [0.534611, 0.151679, 10.25844], [0.534611, 0.151679, 18.465192], [2.286889, 2.973179, 2.051688], [2.286889, 2.973179, 10.25844], [2.286889, 2.973179, 18.465192], [1.155121, 1.67032, 4.529226], [1.155121, 1.67032, 12.735978], [1.155121, 1.67032, 20.94273], [3.976621, 1.15118, 3.677526], [3.976621, 1.15118, 11.884278], [3.976621, 1.15118, 20.09103], [1.666379, 4.49182, 4.529226], [1.666379, 4.49182, 12.735978], [1.666379, 4.49182, 20.94273], [4.487879, 3.97268, 3.677526], [4.487879, 3.97268, 11.884278], [4.487879, 3.97268, 20.09103], [5.108389, 5.491321, 6.155064], [5.108389, 5.491321, 14.361816], [3.356111, 2.669821, 6.155064], [3.356111, 2.669821, 14.361816], [3.356111, 2.669821, 22.568568], [-0.0, -0.0, -0.0], [5.643, -0.0, 8.206752], [5.643, -0.0, 16.413504], [2.8215, 2.8215, 8.206752], [2.8215, 2.8215, 16.413504], [5.643, -0.0, 4.103376], [5.643, -0.0, 12.310128], [5.643, -0.0, 20.51688], [2.8215, 2.8215, 4.103376], [2.8215, 2.8215, 12.310128], [2.8215, 2.8215, 20.51688], [2.881325, 5.426363, 2.051688], [2.881325, 5.426363, 10.25844], [2.881325, 5.426363, 18.465192], [5.583175, 2.604863, 2.051688], [5.583175, 2.604863, 10.25844], [5.583175, 2.604863, 18.465192], [2.761675, 0.216637, 6.155064], [2.761675, 0.216637, 14.361816], [0.059825, 3.038137, 6.155064], [0.059825, 3.038137, 14.361816], [0.059825, 3.038137, 22.568568], [1.24193, 1.654314, 24.582788], [1.244931, 1.585243, 32.75647], [1.247932, 1.516172, 40.930152], [3.979117, 1.231737, 24.764738], [3.982118, 1.162666, 32.93842], [3.985119, 1.093595, 41.112102], [3.978367, 1.249005, 0.15275], [1.665383, 4.376727, 24.459239], [1.668384, 4.307656, 32.632921], [1.671385, 4.238585, 40.806603], [4.40257, 3.954149, 24.641188], [4.405571, 3.885078, 32.81487], [4.408572, 3.816007, 40.988552], [4.40182, 3.971417, 0.0292], [0.152451, 5.480106, 26.713578], [0.155452, 5.411035, 34.88726], [0.158453, 5.341964, 43.060942], [2.67205, 2.915322, 26.597239], [2.675051, 2.846251, 34.770921], [2.678052, 2.77718, 42.944603], [1.582571, 1.098114, 28.728029], [1.585572, 1.029043, 36.901711], [1.588573, 0.959972, 45.075393], [4.488383, 1.520691, 28.54608], [4.491384, 1.45162, 36.719762], [4.494385, 1.382549, 44.893444], [1.159118, 4.018701, 28.851579], [1.162119, 3.94963, 37.025261], [1.16512, 3.880559, 45.198943], [4.064931, 4.441279, 28.669629], [4.067932, 4.372208, 36.843311], [4.070933, 4.303137, 45.016993], [5.492049, 0.128358, 22.510398], [5.49505, 0.059287, 30.68408], [5.498051, -0.009784, 38.857762], [5.501052, -0.078855, 47.031444], [2.975451, 2.62407, 30.800419], [2.978452, 2.554999, 38.974101], [2.981453, 2.485928, 47.147783], [5.64375, -0.017268, 24.611988], [5.646751, -0.086339, 32.78567], [5.649752, -0.15541, 40.959352], [2.82225, 2.804232, 24.611988], [2.825251, 2.735161, 32.78567], [2.828252, 2.66609, 40.959352], [2.8215, 2.8215, -0.0], [5.645251, -0.051804, 28.698829], [5.648252, -0.120875, 36.872511], [5.651253, -0.189946, 45.046193], [2.823751, 2.769696, 28.698829], [2.826752, 2.700625, 36.872511], [2.829753, 2.631554, 45.046193], [2.789994, -0.077953, 26.670909], [2.792995, -0.147024, 34.844591], [2.795996, 5.426905, 43.018273], [0.034507, 2.830382, 26.639908], [0.037508, 2.761311, 34.81359], [0.040509, 2.69224, 42.987272], [2.854507, 0.043417, 22.553068], [2.857508, -0.025654, 30.72675], [2.860509, -0.094725, 38.900432], [2.86351, -0.163796, 47.074114], [5.612994, 2.709011, 30.75775], [5.615995, 2.63994, 38.931432], [5.618996, 2.570869, 47.105114]]}, "structure_after_relaxing_A": {"symbols": ["O", "O", "O", "O", "O", "O", "O", "O", "O", "O", "O", "O", "O", "O", "O", "O", "O", "O", "O", "O", "O", "O", "O", "O", "O", "O", "O", "O", "O", "O", "O", "O", "O", "Sc", "Sc", "Sc", "Sc", "Sc", "Sc", "Sc", "Sc", "Sc", "Sc", "Sc", "La", "La", "La", "La", "La", "La", "La", "La", "La", "La", "La", "O", "O", "O", "O", "O", "O", "O", "O", "O", "O", "O", "O", "O", "O", "O", "O", "O", "O", "O", "O", "O", "O", "O", "O", "O", "O", "O", "O", "O", "O", "O", "O", "O", "O", "O", "O", "O", "O", "O", "Zr", "Zr", "Zr", "Ti", "Ti", "Ti", "Ti", "Ti", "Ti", "Ti", "Zr", "Zr", "Zr", "Pb", "Pb", "Pb", "Pb", "Pb", "Pb", "Pb", "Pb", "Pb", "Pb", "Pb", "Pb", "Pb"], "cell": [[5.643, 0.0, 0.0], [0.0, 5.643, 0.0], [0.009753, -0.224481, 49.133034]], "positions": [[1.298446, 1.441885, 48.997698], [1.155121, 1.67032, 7.780902], [1.15159, 1.668101, 15.984366], [3.976621, 1.15118, 8.632602], [3.96722, 1.138602, 16.834441], [1.689212, 4.192125, 49.006243], [1.666379, 4.49182, 7.780902], [1.666635, 4.489134, 15.990559], [4.487879, 3.97268, 8.632602], [4.486622, 3.967428, 16.845881], [0.466071, 0.138396, 2.052821], [0.534611, 0.151679, 10.25844], [0.519892, 0.140826, 18.457631], [2.361675, 2.933007, 2.013816], [2.286889, 2.973179, 10.25844], [2.303878, 2.953605, 18.462457], [1.13956, 1.692451, 4.496187], [1.155121, 1.67032, 12.735978], [1.053534, 1.742304, 20.848583], [3.954878, 1.144385, 3.676668], [3.976621, 1.15118, 11.884278], [3.965078, 1.143832, 20.084327], [1.680297, 4.51194, 4.479626], [1.666379, 4.49182, 12.735978], [1.640015, 4.460364, 20.840086], [4.501159, 3.961218, 3.682417], [4.487879, 3.97268, 11.884278], [4.48286, 3.949545, 20.162938], [5.109724, 5.492762, 6.150222], [5.108389, 5.491321, 14.361816], [3.349659, 2.672371, 6.145774], [3.356111, 2.669821, 14.361816], [3.233888, 2.806675, 22.646386], [0.005691, -0.050785, 0.005113], [5.643, 0.0, 8.206752], [5.636821, -0.001403, 16.410942], [2.8215, 2.8215, 8.206752], [2.823536, 2.813382, 16.412536], [5.623961, 0.009347, 4.093988], [5.643, 0.0, 12.310128], [5.649161, -0.004164, 20.49537], [2.833869, 2.828131, 4.097319], [2.8215, 2.8215, 12.310128], [2.795354, 2.782348, 20.509561], [2.842653, 5.460325, 2.013676], [2.881325, 5.426363, 10.25844], [2.869335, 5.407645, 18.464894], [5.591072, 2.636275, 2.022678], [5.583175, 2.604863, 10.25844], [5.583937, 2.60559, 18.485456], [2.757294, 0.217059, 6.142134], [2.761675, 0.216637, 14.361816], [0.059289, 3.039743, 6.145708], [0.059825, 3.038137, 14.361816], [0.051007, 3.015557, 22.527409], [1.238541, 1.654278, 24.308175], [1.244931, 1.585243, 32.75647], [1.248039, 1.533986, 40.891154], [4.002422, 1.292312, 24.825496], [3.982118, 1.162666, 32.93842], [4.012623, 1.128827, 41.135986], [4.048481, 1.340744, 0.400804], [1.543523, 4.29165, 24.331133], [1.668384, 4.307656, 32.632921], [1.692958, 4.266811, 40.844127], [4.342439, 4.014792, 24.800426], [4.405571, 3.885078, 32.81487], [4.390884, 3.843479, 41.01093], [4.337787, 4.064275, 0.441977], [0.219708, 5.508936, 26.720402], [0.155452, 5.411035, 34.88726], [0.233183, 5.546941, 43.066452], [2.539738, 2.772006, 26.597955], [2.675051, 2.846251, 34.770921], [2.664001, 2.76763, 42.967421], [1.56024, 1.105928, 28.797807], [1.585572, 1.029043, 36.901711], [1.498386, 1.113607, 45.231197], [4.423388, 1.464153, 28.517386], [4.491384, 1.45162, 36.719762], [4.480953, 1.389435, 44.929297], [1.136679, 4.007425, 28.856463], [1.162119, 3.94963, 37.025261], [1.313918, 4.041908, 45.253594], [4.08505, 4.408524, 28.602488], [4.067932, 4.372208, 36.843311], [4.152995, 4.274751, 44.94875], [5.279178, -0.137932, 22.588804], [5.457696, 0.01675, 30.686847], [5.498051, -0.009784, 38.857762], [5.434809, -0.067833, 47.049437], [2.978355, 2.617349, 30.799857], [2.978452, 2.554999, 38.974101], [3.118471, 2.685126, 47.20739], [5.641793, 0.070382, 24.624429], [5.646751, -0.086339, 32.78567], [5.649746, -0.197647, 40.975831], [2.878155, 2.863342, 24.545993], [2.825251, 2.735161, 32.78567], [2.821091, 2.630946, 40.972873], [2.775815, 2.789949, 0.03468], [5.671366, -0.007902, 28.700285], [5.648252, -0.120875, 36.872511], [5.624905, -0.238321, 45.122753], [2.818496, 2.821047, 28.678112], [2.826752, 2.700625, 36.872511], [2.847478, 2.591139, 45.077645], [2.870767, 0.105226, 26.705675], [2.792995, -0.147024, 34.844591], [2.746181, 5.311124, 43.009673], [0.065465, 2.950969, 26.672298], [0.037508, 2.761311, 34.81359], [0.014377, 2.46536, 43.002013], [2.789999, 0.071311, 22.497663], [2.888557, 0.033828, 30.737771], [2.860509, -0.094725, 38.900432], [2.761074, -0.361767, 47.106043], [5.628512, 2.768649, 30.775014], [5.615995, 2.63994, 38.931432], [5.641078, 2.404014, 47.077585]]}}, "run_times": ["r²SCAN relaxation of a strained layer in the DFT code, 4 runs (20 atoms): 51 to 74 s each on 16 vCPUs (AMD EPYC, Intel Xeon).", "r²SCAN bands and permittivity of a strained layer in the DFT code, 2 runs (20 atoms): 118 to 168 s each on 16 vCPUs (AMD EPYC, Intel Xeon).", "r²SCAN, HSE06, dielectric-dependent hybrid and spin–orbit levels of a strained layer in the DFT code, 2 runs (20 atoms): 152 to 161 s each on 16 vCPUs (AMD EPYC).", "r²SCAN relaxation of the superlattice (120 atoms): 305 s on 16 vCPUs (AMD EPYC)."]}